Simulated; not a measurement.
{"formula": "HgIn4As4Se", "space_group": "R3m", "property": "point defect", "of": {"defect": "Hg vacancy"}, "method": {"name": "r²SCAN+rVV10 supercell at one k-point, searched from several starting structures in PBEsol, corrected for its size, and set against HSE06's band edges", "program": "VASP 6.6.1, with our DFT code for the band edges and the permittivity, and pydefect 0.10.1 for the correction", "known_error": "This sort of defect wasn't checked systematically, but donors' levels deeper than 0.1 eV were 0.4 eV from measured ones on average, and anion vacancies' 0.6 eV; formation energies were 0.5 eV off for Schottky and Frenkel pairs, nearly all in halides, and a like calculation of neutral oxygen vacancies was 0.8 eV off; those tests had no host whose gap r²SCAN closes."}, "notes": ["At a charge of 0 or above, the vacancy's holes can bond the anions around it in many ways. So further starting structures brought those anions together, or moved one towards the empty site. The most promising new structures, if any, were also relaxed in r²SCAN+rVV10, and count where it finds them clearly lower. A still lower one isn't ruled out."], "caution": "Some of these results are doubtful; see the notes after them.", "structure": {"cell": {"a": 4.304, "c": 52.931}, "sites": [["Hg", "3a", 0, 0, 0], ["In", "3a", 0, 0, 0.1972], ["In", "3a", 0, 0, 0.3978], ["In", "3a", 0, 0, 0.5965], ["In", "3a", 0, 0, 0.7975], ["As", "3a", 0, 0, 0.0483], ["As", "3a", 0, 0, 0.2471], ["As", "3a", 0, 0, 0.4477], ["As", "3a", 0, 0, 0.8474], ["Se", "3a", 0, 0, 0.6458]], "relaxed_in": "r²SCAN+rVV10", "starting_structure": "a calculated one, made by putting other elements into a structure from the Materials Project or the Crystallography Open Database and relaxing it with the learned potential PET-OMat"}, "values": {"host_band_gap_eV": 0.3, "stable_charges": [0, -1, -2], "transition_levels": [{"charges": "0/-1", "above_valence_band_eV": 0.03, "below_conduction_band_eV": 0.27, "kind": "shallow acceptor"}, {"charges": "-1/-2", "above_valence_band_eV": 0.12, "below_conduction_band_eV": 0.18, "kind": "shallow acceptor"}], "formation_energy_with_fermi_level_at_valence_band_top_eV": {"+2": 2.25, "0": 2.16, "-1": 2.19, "-2": 2.31}, "formation_energy_with_fermi_level_in_mid_gap_eV": 2.0, "growth_for_these_energies": {"favours_the_defect": "most", "chemical_potentials_from_elements_at_0_K_eV": {"Hg": 0.0}, "in_equilibrium_with": ["the phases into which the crystal would decompose, in its place", "elemental Hg"]}}, "ground_state": {"method": "r²SCAN+rVV10", "program": "our DFT code", "energy_above_hull_meV_per_atom": 10, "magnetic_order": "none"}, "notes_on_the_results": {"notes": ["Charges from +2 to −2 were calculated, in a supercell of 70 atoms whose images lie 11.4 Å apart. There, at one mean-value k-point, away from Γ, VASP relaxed 21 defect structures with PBEsol, and then, with r²SCAN+rVV10, the best at each charge that the defect held. A relaxation stops, often at its first step in the second functional, once it is predicted to gain under 4 meV more in the first or 8 meV in the second, and that gain is counted. One that runs out of steps may have up to 50 meV left. The size correction (after Kumagai and Oba) uses a static permittivity of 14.5 to 15.3 by axis, from our DFT code's perturbation theory with r²SCAN. That functional gives this crystal next to no gap, so the permittivity is a rough one, from a coarse k-mesh that avoids the points of high symmetry.", "Aligned by the mean electrostatic potential, HSE06's valence-band top lies 0.15 eV below r²SCAN+rVV10's, and its conduction-band bottom 0.14 eV above r²SCAN+rVV10's, whose gap is 0.01 eV with the supercell's settings. Since its bands meet or nearly do, r²SCAN+rVV10's edges needn't be the same states as HSE06's, so whatever rests on them is rough. Spin–orbit coupling is left out, and may narrow that gap by up to a few tenths of an eV. Unless it is said below, a deep level stays put while those edges move, so its depth changes by that edge's shift.", "The level (0/−1) is shallow: no deeper state of its hole was found by a search that began in PBEsol, and a hydrogen-like model with a calculated band mass of 0.51 free-electron masses binds it by roughly 0.031 eV. The level (−1/−2) is shallow: no deeper state of its hole was found by a search that began in PBEsol, and a hydrogen-like model with a calculated band mass of 0.51 free-electron masses binds it by roughly 0.12 eV. No positive state was found to be stable in the gap (though +2 misses by only 0.09 eV).", "At a charge of −2, its nearest As (at first 2.56 Å away) moves about 0.45 Å inwards, and its 3 nearest Se (at first 2.72 Å away) move about 0.3 Å inwards.", "At a charge of +2 it or the atoms near it can rearrange, but the best such structure that was found misses being stable by 0.09 eV where it comes nearest: one As atom nearby moves 2.7 Å, into the empty site, and then has 3 Se at 2.43 to 2.46 Å.", "These energies put the crystal 10 meV per atom above its competing phases of other formulas, which is within the functional's error, so it is taken as level with them, which narrows the chemical potentials' range or fixes them.", "With so narrow a gap in r²SCAN the bands are far from parabolic, so the band mass is rough, and so is a shallow level's depth. Only the nearest neighbours are listed, so longer bonds may be left out.", "The remaining notes are on the crystal's structure and ground state.", "The ground state's bands, in r²SCAN+rVV10, touch or overlap only slightly, and that functional can close a real gap."]}, "run_times": {"this_property": ["Our DFT code, r²SCAN single point, 2 runs (10 atoms): 14 s (49 k-points) and 35 s (361 k-points) on 4 vCPUs (AMD EPYC).", "Our DFT code, r²SCAN single point with band energies, 2 runs (10 atoms, 196 k-points): 16 s (bands at 88 k-points) and 42 s (bands at 280 k-points) on 16 vCPUs (AMD EPYC).", "Our DFT code, r²SCAN single point with band energies (10 atoms, 196 k-points, bands at 3 k-points): 23 s on 4 vCPUs (AMD EPYC).", "Our DFT code, HSE06 single point (10 atoms, 64 k-points): 71 s on 16 vCPUs (AMD EPYC).", "Our DFT code, HSE06 single point with band energies, 2 runs (10 atoms, 64 k-points, bands at 3 k-points): 86 s to 1.9 min each on 16 vCPUs (AMD EPYC).", "Our DFT code, r²SCAN single point with band energies (10 atoms, 100 k-points, bands at 4 k-points): 10 s on 4 vCPUs (AMD EPYC).", "Our DFT code, r²SCAN DFPT permittivity and Born charges with their ground state (10 atoms, 25 k-points): 10 min on 4 vCPUs (Intel Xeon Platinum 8488C).", "Our DFT code, r²SCAN DFPT Γ-point phonons with their ground state (10 atoms, 25 k-points): 34 min on 4 vCPUs (AMD EPYC).", "pydefect, finite-size charge corrections, 19 runs: 2 to 3 s each on 4 vCPUs (AMD EPYC), summing to 52 s.", "Its runs, timed or not, include those on the perfect crystal, and any on an element, but not those behind its hull of competing phases."]}}